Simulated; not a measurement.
{"formula": "BaSrSi", "space_group": "P4/nmm", "property": "refractive index and optical absorption", "method": {"name": "r²SCAN by independent particles, moved to HSE06's gap, without excitons, local fields, phonons or spin–orbit coupling", "program": "dft"}, "notes": ["Optical spectrum by independent particles, in the DFT code with r²SCAN, without excitons, local fields, phonons or spin–orbit coupling. Every transition is moved up by 0.20 eV, which makes the least direct gap 0.28 eV, as in HSE06. That is also its band gap."], "caution": "Some of these results are doubtful; see the notes after them.", "structure": {"origin_choice": 2, "cell": {"a": 5.252, "c": 8.106}, "sites": [["Ba", "2c", 0.25, 0.25, 0.373], ["Sr", "2a", 0.75, 0.25, 0], ["Si", "2c", 0.25, 0.25, 0.7717]], "relaxed_in": "r²SCAN", "starting_structure": "a calculated one from the Alexandria database"}, "values": {"refractive_index_at_589_nm": null, "onset_of_direct_absorption_at_1_per_μm_eV": null}, "ground_state": {"method": "r²SCAN", "program": "dft", "energy_above_hull_meV_per_atom": 37, "magnetic_order": "none"}, "notes_on_the_results": {"notes": ["The unshifted direct gap is under 0.15 eV. The dipoles grow as one over that gap, and a shift doesn't shrink them, so the absorption near the edge can be far too high. So none of the figures in these notes is given as a value.", "The transition across r²SCAN's least direct gap, at Γ, is allowed: its Kane energy 2|p|²/m is 1.75 eV, as a mean over polarisations (2.6 across c and 0.00 along c). That is summed over the 2 transitions within about 0.03 eV of the lowest.", "Averaged over polarisations, absorption reaches 1 per μm (10⁴ cm⁻¹) at 0.28 eV, which is at the band gap of 0.28 eV, and 10 per μm at 1.49 eV. At 589 nm (2.10 eV) it is 45 per μm.", "Some polarisation reaches 1 per μm at 0.28 eV, and at 0.99 eV all of them do, a spread of 0.71 eV. By axis, it is first reached at 0.28 eV across c and 0.99 eV along c.", "Up to 7 eV, the mean ε₂, smoothed by 0.1 eV, has peaks of 5.4 at 0.4 eV, 21 at 2.3 eV and 14 at 3.4 eV.", "With the ions held, the mean permittivity is 16.23 in the static limit, for a long-wave index of 4.03 and a birefringence of 0.223. At 589 nm the mean refractive index is 4.19 (4.11 across c and 4.52 along c), with a birefringence of 0.404. That photon's energy lies above the direct gap, so the index there is the real part of a complex one, and can change fast with the wavelength. The mean index doesn't rise from 656 nm to 486, where it is 4.52 and 2.87, so it has no Abbe number.", "Sunlight (AM1.5G) offers 69.0 mA/cm² above the band gap of 0.28 eV, of which a film 500 nm thick on a mirror, with no reflection at its front, absorbs 67.9. With only the radiative loss of a perfect absorber with that gap, the film's efficiency would be 4.0%.", "The shift exceeds the gap that it corrects, so the strength of the absorption near the edge is uncertain.", "The remaining notes are on the crystal's structure and ground state.", "The crystal lies 37 meV per atom above another structure of this formula, one built by analogy with a form of BaCaSi, in space group Pnma.", "In r²SCAN, a gap as narrow as this crystal's is often half the real one, or less."], "on_the_method": {"known_error": "Our tests don't cover a spectrum that fails its checks."}}, "run_times": {"this_property": ["HSE06 single point with band energies, 3 runs (6 atoms, 64 k-points): from 11 s (bands at 4 k-points) to 12 s (bands at 3 k-points) on 16 vCPUs (AMD EPYC), summing to 35 s.", "r²SCAN single point with independent-particle optics (6 atoms, 256 k-points, 83 bands, k·p interpolation between the k-points): 60 s on 4 vCPUs (AMD EPYC).", "r²SCAN single point with independent-particle optics (6 atoms, 256 k-points, 1 k-point for the optics, 29 empty bands): 21 s on 4 vCPUs (AMD EPYC).", "Together these used 15 vCPU-minutes."]}}